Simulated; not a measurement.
{"formula": "BaPd2SnS4", "space_group": "C2", "property": "effective masses", "method": {"name": "r²SCAN without spin–orbit coupling or phonons, as the bare bands' conductivity masses, averaged over each edge's carriers at 300 K", "program": "The DFT code and BoltzTraP2 26.3.1", "known_error": "In our tests against HSE06 with spin–orbit coupling, r²SCAN's mean masses were 8% off for the electrons of 12 semiconductors and 13% off for the holes of nine, which were mostly too light."}, "notes": ["A carrier's mass is the harmonic mean over directions.", "The distance to the next band is the least at one k-point, among the states within 0.1 eV of the edge.", "Spin–orbit coupling on its heavy atoms can change the masses markedly.", "Coordinates of k are in the reciprocal axes of the conventional cell."], "structure": {"cell": {"a": 11.508, "b": 5.301, "c": 8.024, "beta": 131.22}, "sites": [["Ba", "2a", 0, 0, 0], ["Pd", "4c", 0.1499, 0.8403, 0.5613], ["Sn", "2b", 0, 0.4112, 0.5], ["S", "4c", 0.1198, 0.5213, 0.3249], ["S", "4c", 0.1815, 0.1311, 0.8094]], "relaxed_in": "r²SCAN", "starting_structure": "a calculated one from the Alexandria database"}, "values": {"electron_mass_mₑ": 0.71, "electron_masses_by_direction_mₑ": {"along b": 0.62, "at 13° from the normal to the bc plane": 0.75, "at 13° from c": 0.77}, "electron_density_of_states_mass_mₑ": 1.0, "effective_density_of_conduction_states_at_300_K_per_cm3": 2.6e+19, "conduction_bottom_at": "near k = (0.36, 0, −0.07)", "distance_to_the_next_conduction_band_eV": 0.67, "hole_mass_mₑ": 1.3, "hole_masses_by_direction_mₑ": {"along a": 0.85, "along b": 0.95, "normal to the ab plane": 7.9}, "hole_density_of_states_mass_mₑ": 2.4, "effective_density_of_valence_states_at_300_K_per_cm3": 9.1e+19, "valence_top_at": "zone-boundary point k = (1, 0, −0.5)", "distance_to_the_next_valence_band_eV": 0.4}, "ground_state": {"method": "r²SCAN", "program": "dft", "energy_above_hull_meV_per_atom": 105, "magnetic_order": "none"}, "notes_on_the_results": {"notes": ["The remaining notes are on the crystal's structure and ground state.", "At its size, the gap in r²SCAN is typically 20 to 40% too narrow, by our tests, and can be under half the real one."]}, "run_times": {"this_property": ["r²SCAN single point with band energies (8 atoms, 144 k-points, bands at 82 k-points): 40 s on 4 vCPUs (Intel Xeon).", "r²SCAN single point with band energies, 4 runs (8 atoms, 144 k-points): from 13 s to 18 s (both of those: bands at 320 k-points) on 16 vCPUs (AMD EPYC), summing to 65 s.", "BoltzTraP2, band interpolation and Boltzmann transport (8 atoms, 3 bands, 575 irreducible k-points): 9 s on 4 vCPUs (AMD EPYC).", "Together these used 21 vCPU-minutes."]}}